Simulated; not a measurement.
{"material": "amorphous La₅₂Al₃₁Zr₁₇ oxide", "family": "amorphous high-κ oxides", "design": {"base": "La", "second": "Al", "second_percent": 31, "third": "Zr", "third_percent": 17, "fourth": null, "fourth_percent": 0, "nitrogen": 0}, "nominal_atomic_percent": {"Al": 11.99, "La": 20.12, "O": 61.32, "Zr": 6.58}, "method": "One cell of this glass, which learned potentials quenched from the melt and DFT then relaxed. One cell's values scatter about the glass's. Springs kept the hot anions from pairing. So fast a quench leaves more disorder than a real glass has, and the composition may really crystallise or unmix. VASP then calculated the cells in r²SCAN+rVV10 at one k-point, without spin. A cell counts as relaxed if no force is over 0.15 eV/Å. A learned potential proposes how the ions follow a strain or a field, and directions in which it slides are pinned. That can leave one cell's modulus a fifth too high. The moduli are Voigt's averages, an upper bound. Neighbours are counted within 1.32 times the cation's usual distance to its three nearest anions, and their means are over the cations. The mean bond length averages each kind of bond's median. The formation energy is from the elements' crystals and molecules, whose runs had their own cutoff and k-meshes, with no correction. The electrons' responses are plain r²SCAN's. The spectrum is of independent electrons on a finer mesh, with the empty bands raised by HSE06's shift. Tauc's line is fitted where α is 30,000 to 200,000 per cm, and no gap is given where it ends well below the cells' lowest transitions. The index is at 633 nm, from ε∞ in a finite field, with that spectrum's dispersion.", "check_against_measurements": {"summary": "Against measurements on dense films and bulk glasses of oxides and oxynitrides, this method's mean error, and its root-mean-square error in a change, were: density 1% low and 5% (45 cases); Young's modulus 18% low and 21% (29 cases); index 1% high and 3% (34 cases); dielectric constant κ 3% low and 37% (76 cases); Tauc gap 13% low and 23% (31 cases, and 1 with no value). Over amorphous materials of all sorts, they were 1% high and 2% for 50 bond lengths, and 1% high and 13% for 53 coordination numbers. No formation energy or thermal conductivity was compared.", "properties": {"density": {"bar": "met", "least_change_taken_as_resolved": "12%"}, "Young's modulus": {"bar": "missed, with an error in a change of 21% (23% among films), against a bar of 11% and 64% for predicting no change", "least_change_taken_as_resolved": "26%"}, "refractive index": {"bar": "missed, with an error in a change of 4.1% among films, against a bar of 3.5% and 19% for predicting no change", "least_change_taken_as_resolved": "7%"}, "dielectric constant κ": {"bar": "missed, with an error in a change of 37% (45% among films), against a bar of 15% and 90% for predicting no change", "least_change_taken_as_resolved": "57%"}, "Tauc gap": {"bar": "missed, with an error in a change of 23%, against a bar of 9% and 39% for predicting no change", "least_change_taken_as_resolved": "26%"}, "mean bond length": {"bar": "missed, with an error in a change of 2.7% among films, against a bar of 2% and 22% for predicting no change", "least_change_taken_as_resolved": "4%"}, "mean coordination number": {"bar": "missed, with an error in a change of 13% (15% among films), against a bar of 10% and 69% for predicting no change", "least_change_taken_as_resolved": "17%"}}}, "known_limit": "In the comparison with measurements, five of nine films with much La or Zr had a calculated κ of 1.6 to 1.8 times the measured one, though two of LaLuO₃ had a third too little. So a rise in κ that comes from adding either may not be real.", "atoms_in_the_cell": {"Al": 12, "La": 20, "O": 60, "Zr": 6}, "density_g_per_cm3": 5.325, "youngs_modulus_gpa": 82.973, "mean_coordination": 5.816, "mean_bond_length_angstrom": 2.263, "formation_energy_ev_per_atom": -3.563, "bulk_modulus_gpa": 83.652, "shear_modulus_gpa": 31.083, "failures": [], "structure_from_the_learned_potential": {"cubic_cell_side_angstrom": 11.302, "positions_angstrom": {"Al": [[8.054, 6.428, 1.499], [1.233, 6.486, 7.04], [4.972, 0.136, 9.022], [7.156, 8.527, 7.707], [0.852, 0.909, 5.471], [3.489, 1.804, 5.494], [7.473, 9.155, 0.783], [2.002, 8.969, 0.677], [7.814, 10.946, 9.576], [10.108, 0.349, 3.598], [3.375, 11.105, 11.14], [10.297, 9.118, 1.886]], "La": [[1.881, 10.837, 8.161], [0.233, 3.403, 7.51], [7.946, 1.111, 1.302], [9.624, 3.883, 3.988], [10.787, 11.25, 10.725], [2.882, 5.239, 4.566], [0.343, 6.422, 2.116], [10.518, 7.6, 9.583], [2.006, 2.484, 10.511], [5.254, 3.762, 1.031], [6.815, 1.823, 5.226], [6.678, 6.188, 9.931], [4.397, 4.329, 7.816], [4.701, 11.28, 2.764], [7.665, 2.793, 9.018], [4.707, 7.637, 1.908], [7.776, 9.048, 4.138], [9.683, 11.265, 7.095], [1.754, 9.104, 4.396], [1.587, 2.504, 2.429]], "O": [[8.786, 8.215, 1.592], [9.831, 4.035, 9.261], [3.257, 1.262, 0.991], [9.086, 0.842, 9.447], [6.933, 7.089, 2.975], [5.766, 8.025, 8.6], [3.382, 9.065, 7.145], [8.4, 7.404, 8.298], [10.001, 10.85, 1.983], [4.187, 10.011, 9.818], [2.855, 4.5, 0.583], [11.258, 2.824, 0.583], [4.192, 6.141, 9.442], [0.129, 8.759, 0.577], [2.184, 7.867, 2.208], [10.726, 1.791, 5.896], [4.259, 8.932, 4.025], [6.804, 10.199, 2.017], [3.127, 2.784, 4.051], [4.873, 5.608, 5.847], [1.724, 10.542, 10.872], [7.223, 4.866, 7.825], [11.0, 9.854, 8.892], [5.609, 3.778, 9.944], [2.189, 4.207, 9.132], [7.239, 3.998, 4.24], [6.064, 1.832, 2.215], [0.754, 4.483, 3.352], [6.231, 10.932, 4.623], [5.07, 11.273, 7.324], [8.409, 10.142, 10.998], [1.972, 4.884, 6.676], [4.706, 5.525, 3.088], [6.398, 0.597, 9.913], [3.555, 1.018, 9.618], [1.569, 7.174, 5.447], [0.757, 10.594, 6.13], [2.82, 7.794, 10.909], [0.61, 1.357, 9.006], [7.835, 10.059, 8.114], [9.337, 10.652, 4.801], [8.861, 6.221, 11.014], [3.513, 0.112, 4.905], [6.596, 5.498, 0.931], [8.005, 1.634, 7.016], [0.579, 0.727, 3.713], [2.044, 1.729, 6.488], [6.317, 8.048, 0.191], [6.522, 8.687, 6.081], [4.829, 2.603, 6.262], [9.418, 5.363, 2.087], [10.839, 6.349, 7.563], [3.556, 9.897, 1.195], [8.102, 6.537, 5.343], [0.34, 5.819, 11.033], [9.045, 1.724, 3.3], [1.844, 7.176, 8.57], [9.817, 4.284, 6.168], [8.269, 3.124, 0.15], [10.954, 8.404, 3.315]], "Zr": [[3.818, 8.145, 8.955], [2.333, 5.791, 10.388], [6.325, 5.709, 4.451], [4.857, 9.905, 5.852], [9.875, 4.313, 11.213], [8.822, 5.784, 7.003]]}}, "structure_relaxed_by_dft": {"cubic_cell_side_angstrom": 11.285, "positions_angstrom": {"Al": [[8.031, 6.428, 1.487], [1.235, 6.486, 7.029], [4.962, 0.129, 9.012], [7.15, 8.517, 7.689], [0.889, 0.898, 5.448], [3.507, 1.781, 5.498], [7.454, 9.146, 0.775], [1.995, 8.949, 0.674], [7.807, 10.924, 9.558], [10.103, 0.359, 3.592], [3.369, 11.094, 11.132], [10.268, 9.124, 1.874]], "La": [[1.905, 10.819, 8.151], [0.242, 3.391, 7.496], [7.937, 1.114, 1.294], [9.612, 3.905, 3.989], [10.776, 11.246, 10.711], [2.875, 5.21, 4.562], [0.309, 6.435, 2.147], [10.511, 7.6, 9.561], [2.003, 2.483, 10.484], [5.252, 3.741, 1.04], [6.849, 1.806, 5.186], [6.662, 6.181, 9.911], [4.417, 4.309, 7.804], [4.687, 11.261, 2.766], [7.649, 2.794, 9.006], [4.693, 7.619, 1.901], [7.781, 9.04, 4.121], [9.698, 11.282, 7.102], [1.744, 9.1, 4.401], [1.571, 2.498, 2.426]], "O": [[8.763, 8.213, 1.598], [9.807, 4.056, 9.247], [3.244, 1.267, 0.998], [9.066, 0.849, 9.444], [6.926, 7.081, 2.963], [5.761, 8.027, 8.585], [3.369, 9.019, 7.119], [8.388, 7.397, 8.287], [9.963, 10.85, 1.975], [4.165, 9.996, 9.801], [2.862, 4.48, 0.589], [11.23, 2.799, 0.571], [4.191, 6.13, 9.43], [0.127, 8.76, 0.578], [2.166, 7.857, 2.204], [10.746, 1.796, 5.846], [4.256, 8.912, 4.012], [6.778, 10.185, 2.008], [3.11, 2.756, 4.056], [4.864, 5.607, 5.848], [1.723, 10.522, 10.853], [7.192, 4.852, 7.811], [10.981, 9.836, 8.884], [5.584, 3.757, 9.918], [2.192, 4.202, 9.121], [7.207, 3.992, 4.209], [6.058, 1.816, 2.225], [0.738, 4.473, 3.346], [6.22, 10.907, 4.621], [5.009, 11.238, 7.314], [8.411, 10.112, 10.974], [1.962, 4.879, 6.676], [4.686, 5.512, 3.089], [6.387, 0.582, 9.91], [3.556, 1.022, 9.617], [1.553, 7.149, 5.421], [0.762, 10.575, 6.132], [2.834, 7.771, 10.909], [0.596, 1.352, 8.97], [7.827, 10.054, 8.084], [9.302, 10.673, 4.803], [8.836, 6.23, 11.009], [3.494, 0.092, 4.894], [6.563, 5.507, 0.927], [8.025, 1.662, 7.003], [0.601, 0.673, 3.694], [2.065, 1.714, 6.495], [6.299, 8.04, 0.182], [6.518, 8.649, 6.061], [4.861, 2.581, 6.239], [9.394, 5.355, 2.075], [10.827, 6.353, 7.545], [3.54, 9.884, 1.201], [8.113, 6.508, 5.327], [0.346, 5.815, 11.051], [9.07, 1.754, 3.275], [1.832, 7.168, 8.573], [9.813, 4.274, 6.17], [8.239, 3.127, 0.145], [10.914, 8.437, 3.324]], "Zr": [[3.81, 8.124, 8.946], [2.331, 5.776, 10.389], [6.313, 5.709, 4.45], [4.849, 9.858, 5.839], [9.857, 4.31, 11.207], [8.813, 5.769, 7.006]]}}, "run_times": ["melt and quench on the learned potential PET-MAD-S 1.6 (with VASP's single points, to correct its pressure), 6 runs (98 to 101 atoms): 4,373 to 7,517 s each on 4 vCPUs (AMD EPYC, Intel Xeon).", "r²SCAN+rVV10 relaxation in VASP, 6 runs (98 to 101 atoms): 474 to 1,672 s each on 16 vCPUs (AMD EPYC, Intel Xeon).", "r²SCAN response to a field in VASP, 4 runs (98 to 101 atoms): 1,759 to 3,424 s each on 16 vCPUs (AMD EPYC, Intel Xeon).", "r²SCAN+rVV10 force constants in VASP, 4 runs (98 to 101 atoms): 1,058 to 2,016 s each on 16 vCPUs (AMD EPYC, Intel Xeon).", "r²SCAN+rVV10 elastic constants in VASP, 6 runs (98 to 101 atoms): 1,253 to 2,969 s each on 16 vCPUs (AMD EPYC, Intel Xeon).", "HSE06 levels in VASP, 4 runs (98 to 101 atoms): 357 to 485 s each on 16 vCPUs (AMD EPYC, Intel Xeon).", "r²SCAN optical spectrum in VASP, 4 runs (98 to 101 atoms): 1,193 to 2,087 s each on 16 vCPUs (AMD EPYC, Intel Xeon)."]}